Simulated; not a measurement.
{"series": "Films of Re (hcp) with diffuse faces", "what_changes": "the face and the current's direction", "about": "These values are gathered from the members' own records, and the series may have further members that aren't given here. A pair of members is compared in the methods that have both. The methods disagree on it if two put it in opposite orders, each by more than any stated margin, and it's otherwise too close to tell if one is within that margin. Signs are counted likewise. A percentage is null where the mean size is within the margin. Agreement between methods doesn't show that they're right.", "quantities": [{"quantity": "the resistivity at 10 nm and 295 K, in µΩ cm", "methods_and_checks": ["Plane-wave PAW DFT, on perfect crystals, each at its functional's own 0 K lattice. Each film or square line is a flawless single crystal at 295 K, with the bulk's bands, and with walls that are assumed to scatter every electron diffusely. Grain boundaries, liners, surface states and confinement are left out, so the narrowest widths only show that model's limit. It's solved in the relaxation-time approximation, in which each state takes the transport time of the nearest patch of the Fermi surface in the bulk's full Boltzmann solution for scattering by phonons. A mean is over 192 evenly spread orientations, as for long grains in series. This model passed its lab check on elemental metals' films. With diffuse faces the main method differed from 16 measured rises in resistivity of thin single-crystal films, of 6 elemental metals and nearly all from one laboratory, by 39% on average (12 too low), where our limit for passing is 50%, and gave about half of the one magnet's. It differed from 12 less certain values by a factor of 1.5 on average. An earlier study of this model missed a stricter limit on more films. Lines are unchecked. No compound has a firm check. The indices count a conventional cell whose a, b and c are 2.76, 2.76 and 4.46 Å. Its lattice has imaginary harmonic phonons at 295 K in r²SCAN, of up to 1.3i meV. Whether the real crystal keeps this structure wasn't calculated."], "members": [{"member": "(0001), with the current along [11-20]", "PBEsol": 18.4, "RPBE": 21.5, "r²SCAN with spin–orbit coupling": 22.3}, {"member": "(0001), with the current at right angles to [11-20]", "PBEsol": 18.4, "RPBE": 21.5, "r²SCAN with spin–orbit coupling": 22.3}, {"member": "(10-10), with the current along [-12-10]", "PBEsol": 17.3, "RPBE": 20.3, "r²SCAN with spin–orbit coupling": 21.0}, {"member": "(10-10), with the current at right angles to [-12-10]", "PBEsol": 11.8, "RPBE": 13.7, "r²SCAN with spin–orbit coupling": 17.2}, {"member": "(11-20), with the current along [0001]", "PBEsol": 11.8, "RPBE": 13.7, "r²SCAN with spin–orbit coupling": 17.2}, {"member": "(11-20), with the current at right angles to [0001]", "PBEsol": 17.3, "RPBE": 20.3, "r²SCAN with spin–orbit coupling": 21.0}, {"member": "(10-11), with the current along [-12-10]", "PBEsol": 17.6, "RPBE": 20.6, "r²SCAN with spin–orbit coupling": 21.2}, {"member": "(10-11), with the current at right angles to [-12-10]", "PBEsol": 13.0, "RPBE": 15.2, "r²SCAN with spin–orbit coupling": 18.0}], "agreement": {"margin": 0.2, "all methods": {"on_each_member's_sign": {"agree": 8, "disagree": 0}, "on_each_pair's_order": {"agree": 23, "disagree": 0, "too_close_to_tell": 5}}, "RPBE against PBEsol": {"on_each_member's_sign": {"agree": 8, "disagree": 0}, "on_each_pair's_order": {"agree": 25, "disagree": 0, "too_close_to_tell": 3}, "mean_difference": 2.65, "mean_absolute_difference_as_percent_of_the_mean_size": 16.9, "mean_absolute_difference_in_changes_between_members_as_percent_of_their_mean_size": 18.1}, "r²SCAN with spin–orbit coupling against PBEsol": {"on_each_member's_sign": {"agree": 8, "disagree": 0}, "on_each_pair's_order": {"agree": 23, "disagree": 0, "too_close_to_tell": 5}, "mean_difference": 4.32, "mean_absolute_difference_as_percent_of_the_mean_size": 27.5, "mean_absolute_difference_in_changes_between_members_as_percent_of_their_mean_size": 26.9}}}]}